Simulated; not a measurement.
{"formula": "CsC3N3Se3", "space_group": "C2/c", "property": "spin–orbit splittings at the band edges", "method": {"name": "r²SCAN with spin–orbit coupling", "program": "dft", "known_error": "In our tests on 11 semiconductors with no atom heavier than tellurium, r²SCAN's split-off energies were typically 5% under the measured ones (in Carrier and Wei, arXiv:cond-mat/0403409), while its gaps are usually too narrow, and its spin splittings have had only one test against measurement (Sakano et al., arXiv:1205.3005)."}, "notes": ["The bands, and so the gap, were made self-consistent with spin–orbit coupling, with no atom moved.", "The crystal has an inversion, which with time reversal keeps every level twofold, so no band's spins are split.", "Coordinates of k are in the reciprocal axes of the conventional cell.", "The remaining notes are on the crystal's structure and ground state.", "The gap in r²SCAN+rVV10 is typically 20 to 30% too narrow, by our tests."], "values": {"r²SCAN_gap_without_the_coupling_eV": 1.72, "r²SCAN_gap_with_the_coupling_eV": 1.71, "valence_top_at": "near k = (0.17, 0.17, −0.5)", "conduction_bottom_at": "near k = (0.23, 1, 0.23)", "valence_spin_splitting_meV": 0, "valence_spin_splitting_coefficient_α_eV_Å": 0, "conduction_spin_splitting_meV": 0, "conduction_spin_splitting_coefficient_α_eV_Å": 0}, "structure": {"cell": {"a": 7.797, "b": 22.32, "c": 5.199, "beta": 93.12}, "sites": [["Cs", "4e", 0, 0.2219, 0.25], ["C", "4e", 0, 0.639, 0.25], ["C", "8f", 0.2156, 0.1235, 0.8192], ["N", "4e", 0, 0.6911, 0.25], ["N", "8f", 0.2314, 0.1684, 0.7084], ["Se", "4e", 0, 0.5574, 0.25], ["Se", "8f", 0.1846, 0.0574, 0.0126]], "relaxed_in": "r²SCAN+rVV10", "starting_structure": "a calculated one from the Materials Project"}, "ground_state": {"method": "r²SCAN+rVV10", "program": "dft", "energy_above_hull_meV_per_atom": 400, "magnetic_order": "none"}, "notes_on_the_results": {"notes": ["Without the coupling, neither edge is a threefold level that lies clear of the other bands, so no split-off energy is given."]}, "run_times": {"this_property": ["r²SCAN single point (20 atoms, 18 k-points): 12 s on 4 vCPUs (AMD EPYC).", "r²SCAN single point (20 atoms, 105 k-points): 14 s on 16 vCPUs (AMD EPYC).", "r²SCAN single point with band energies, 3 runs (20 atoms, 18 k-points): from 10 s (bands at 30 k-points) to 21 s (bands at 82 k-points) on 16 vCPUs (AMD EPYC), summing to 49 s.", "r²SCAN+SOC single point with band energies (20 atoms, 18 k-points, with a search for the band edges over many further k-points): 2.2 min on 16 vCPUs (AMD EPYC).", "Together these used 53 vCPU-minutes."]}}